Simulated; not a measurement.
{"formula": "CaNiGa", "space_group": "P4/nmm", "property": "orbital make-up of the electronic states", "method": {"name": "r²SCAN, with Löwdin's projections of the states", "program": "our DFT code", "known_error": "In our tests on 61 crystals, our DFT code and VASP agreed within 0.05 eV on a centre and 1 point on a share nine times in ten, but another choice of orbitals often changes a share by 10 to 60% of itself, and typically moves a centre by 0.1 eV, or by 0.3 for an early metal's d and 0.7 for a metal's p."}, "notes": ["Our DFT code projects the states on free atoms' orbitals, made orthogonal by Löwdin's method, and our own script averages over energy, so counts and shares are approximate.", "A shell's centre is the mean energy of the middle 80% of its filled states, over all its element's atoms, and its marks are the means around their 10% and 90% points. Its count includes its share of the bonds, so a formally empty shell has one too.", "Energies are from the Fermi level, and states are counted down to −12 eV, or −17 for Ga 4s and Ga 4p. A shell may have gaps between its marks, so its centre is a mean and needn't be a level. Weight in a distant band can pull a mark far out, and the centre too.", "Densities of states are of both spins, and are converged to about 5%, except beside narrow peaks and in dips. Those at the Fermi level are averaged over about 0.1 eV, so beside a steep edge they take in its tail.", "The rest of the states lies in shells that aren't named, such as most elements' outer s, or in no orbital, as between the atoms. Most metals' empty p shells aren't projected on, so their neighbours' counts and shares take in part of that weight.", "The empty d shell of Ca is projected on for the shares, and not for the counts.", "The d shell of Ca is wide enough to take in part of the neighbours' states, so its weight at the Fermi level can be too high."], "values": {"filled_shells": {"Ni 3d": {"electrons_per_atom": 8.9, "centre_eV": -1.87, "lower_mark_eV": -2.9, "upper_mark_eV": -0.9}, "Ga 4s": {"electrons_per_atom": 1.5, "centre_eV": -6.55, "lower_mark_eV": -8.2, "upper_mark_eV": -2.7}, "Ga 4p": {"electrons_per_atom": 2.9, "centre_eV": -2.32, "lower_mark_eV": -4.3, "upper_mark_eV": -0.4}}, "states_at_the_fermi_level_per_eV_per_atom": 0.72, "mean_states_per_eV_per_atom_in_ranges_from_the_fermi_level": {"−1.5 to 0 eV": 0.89, "−0.3 to 0 eV": 0.79, "0 to 0.3 eV": 0.67, "0 to 1.5 eV": 0.58}, "shares_at_the_fermi_level_percent": {"Ni 3d": 35, "Ga 4p": 31, "Ca 3d": 24, "Ga 4s": 1, "the rest": 9}, "states_at_the_fermi_level_per_eV_per_atom_of_its_element": {"Ca 3d": 0.51, "Ni 3d": 0.75, "Ga 4s": 0.032, "Ga 4p": 0.67}}, "structure": {"origin_choice": 2, "cell": {"a": 4.221, "c": 6.682}, "sites": [["Ca", "2c", 0.25, 0.25, 0.3158], ["Ni", "2a", 0.75, 0.25, 0], ["Ga", "2c", 0.25, 0.25, 0.8253]], "relaxed_in": "r²SCAN", "starting_structure": "a calculated one from the Alexandria database"}, "ground_state": {"method": "r²SCAN", "program": "our DFT code", "energy_above_hull_meV_per_atom": 26, "magnetic_order": "none"}, "notes_on_the_results": {"notes": ["Within 1.5 eV of the Fermi level the density of states, per eV and atom and averaged over about 0.1 eV, is highest (2.46) at −1.45 eV. It stays above half of that from −2.63 to −1.27 eV, which reaches beyond those 1.5 eV. Within 1.5 eV of the Fermi level it is lowest (0.27) at −0.55 eV."]}, "run_times": {"this_property": ["Our DFT code, r²SCAN single point with density of states, 2 runs (6 atoms, 486 k-points, 2,560-point k-mesh for the density of states): 40 to 60 s each on 4 vCPUs.", "Of these, the runs added for the analysis of the shells (methods run: r²SCAN) used 4.0 vCPU-minutes.", "Of these, the runs added for the analysis of the Fermi level (methods run: r²SCAN) used 2.7 vCPU-minutes.", "A calculation may also rest on runs that weren't added for it."]}}